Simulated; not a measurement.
{"formula": "Na6SnCl8", "space_group": "Fm-3m", "property": "effective masses", "method": {"name": "r²SCAN+rVV10 without spin–orbit coupling or phonons, as the bare bands' conductivity masses, averaged over each edge's carriers at 300 K", "program": "The DFT code and BoltzTraP2 26.3.1", "known_error": "In our tests against HSE06 with spin–orbit coupling, r²SCAN's mean masses were 8% off for the electrons of 12 semiconductors and 13% off for the holes of nine, which were mostly too light."}, "notes": ["The distance to the next band is the least at one k-point, among the states within 0.1 eV of the edge.", "Spin–orbit coupling on its heavy atoms can change the masses markedly.", "The remaining notes are on the crystal's structure and ground state.", "The gap of a halide in r²SCAN+rVV10 is typically 25 to 35% too narrow, by our tests."], "caution": "Some of these results are doubtful; see the notes after them.", "structure": {"cell": {"a": 11.228}, "sites": [["Na", "24d", 0, 0.25, 0.25], ["Sn", "4a", 0, 0, 0], ["Cl", "8c", 0.25, 0.25, 0.25], ["Cl", "24e", 0.2509, 0, 0]], "relaxed_in": "r²SCAN+rVV10", "starting_structure": "a calculated one from the Alexandria database"}, "values": {"electron_mass_mₑ": 0.85, "electron_density_of_states_mass_mₑ": 2.4, "effective_density_of_conduction_states_at_300_K_per_cm3": 9.4e+19, "conduction_bottom_at": "L", "distance_to_the_next_conduction_band_eV": 0.33, "hole_mass_mₑ": 2.8, "hole_density_of_states_mass_mₑ": 9.6, "effective_density_of_valence_states_at_300_K_per_cm3": 7.5e+20, "valence_top_at": "W", "distance_to_the_next_valence_band_eV": 2.01}, "ground_state": {"method": "r²SCAN+rVV10", "program": "dft", "energy_above_hull_meV_per_atom": 28, "magnetic_order": "none"}, "notes_on_the_results": {"notes": ["With spin–orbit coupling the conduction bottom is at Γ, so the electrons' masses may differ from these."]}, "run_times": {"this_property": ["r²SCAN+rVV10 single point with band energies, 2 runs (15 atoms, 3×3×3 k-mesh): 7 s (bands at 1 k-point) and 12 s (bands at 16 k-points) on 4 vCPUs (Intel Xeon).", "r²SCAN+rVV10 single point with band energies, 4 runs (15 atoms, 3×3×3 k-mesh): from 14 s (bands at 229 k-points) to 21 s (bands at 96 k-points) on 16 vCPUs, summing to 68 s.", "BoltzTraP2, band interpolation and Boltzmann transport (15 atoms, 4 bands, 301 irreducible k-points): 3 s on 4 vCPUs (Intel Xeon).", "Together these used 20 vCPU-minutes."]}}